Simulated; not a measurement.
{"formula": "ScPdPt", "space_group": "Cmcm", "property": "electric field gradients and quadrupole couplings", "method": {"name": "r²SCAN", "program": "our DFT code", "known_error": "These runs use's own PAW data, which differ from the ground state's."}, "notes": ["The gradients are for atoms at rest. Vzz is the tensor's principal value of largest size. A coupling is the size of eQVzz/h, for the isotope's tabulated quadrupole moment Q (Stone, IAEA, INDC(NDS)-0833, 2021).", "Spin–orbit coupling is left out, which can move the gradients at and beside Pt. In our tests it moved some heavy elements' by next to nothing, and Bi's in Bi₂Se₃ by over half.", "We haven't compared a gradient at Pt with measurement, so the known error doesn't cover it."], "caution": "Some of these results are doubtful; see the notes after them.", "structure": {"cell": {"a": 4.407, "b": 8.549, "c": 5.425}, "sites": [["Sc", "4c", 0, 0.3042, 0.25], ["Pd", "4a", 0, 0, 0], ["Pt", "4c", 0, 0.6168, 0.25]], "relaxed_in": "r²SCAN", "starting_structure": "a calculated one from the Alexandria database"}, "values": {"sites": {"Sc": {"Vzz_1e21_V_per_m2": -2.06, "asymmetry": 0.37, "isotope": "45Sc", "quadrupole_coupling_size_MHz": 11.0, "highest_NQR_line_MHz": 2.31}, "Pd": {"Vzz_1e21_V_per_m2": 6.84, "asymmetry": 0.55, "isotope": "105Pd", "quadrupole_coupling_size_MHz": 109, "highest_NQR_line_MHz": 31.1}, "Pt": {"Vzz_1e21_V_per_m2": -26.8, "asymmetry": 0.52, "Vzz_axis": "along a"}}}, "ground_state": {"method": "r²SCAN", "program": "our DFT code", "energy_above_hull_meV_per_atom": 39, "magnetic_order": "none"}, "notes_on_the_results": {"notes": ["By Löwdin's projections in our DFT code, Pt's d orbitals hold 9.09 electrons, and dxy + dx²−y² − (dxz + dyz)/2 − dz² is +0.03, with z along the axis of Vzz. These counts move charge from anions to cations, so they compare only between sites with like neighbours, and to about 0.03 electron. A positive imbalance makes Vzz more positive, but uneven p orbitals, which aren't counted, often outweigh it.", "The gradient at Pd and Pt is what is left of large parts that cancel. In our repeats of gradients over 0.3 × 10²¹ V/m² that passed our other checks, our DFT code's and VASP's sizes differed by over a quarter at 3 of 36 sites of Pd.", "At Sc and Pd, a coarser mesh of k-points may change the gradient by up to a quarter, or by 0.04 × 10²¹ V/m² where it is small.", "The remaining notes are on the crystal's structure and ground state.", "The crystal's relaxation began in space group Pnma with 12 atoms in the primitive cell, and ended within 0.03 Å of the higher symmetry of space group Cmcm."]}, "run_times": {"this_property": ["Our DFT code, r²SCAN single point with electric field gradients (6 atoms, 3,840 k-points): 60 s on 4 vCPUs (Intel Xeon).", "Our DFT code, r²SCAN single point with electric field gradients on a coarser k-mesh as a check (6 atoms, 1,944 k-points): 78 s on 4 vCPUs (Intel Xeon).", "Our DFT code, r²SCAN single point (6 atoms, 1,089 k-points): 30 s on 4 vCPUs (Intel Xeon).", "Together these used 11 vCPU-minutes."]}}